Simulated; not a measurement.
{"formula": "Cs3Ce2ScTe6", "space_group": "C2/m", "property": "magnetic ground state among collinear orders", "method": {"name": "r²SCAN+rVV10", "program": "dft", "known_error": "On compounds of Ce, Yb and the actinides in our tests, it told rightly whether a magnet has a net moment or is an antiferromagnet in 29 of 41, and gave moments to 30 of 43 that have no magnetic order. Its competing phases and elements may have used any of our builds. Put on one zero, their energies agreed within 0.13 meV per atom in nine of ten, but about one magnetic run in fifty ended in another state."}, "notes": ["The moments are spins alone, and a site's is that within a sphere whose radius is about 0.4 of its atom's shortest bond.", "The values with spin–orbit coupling rest on a further run, with no atom moved and the spins started along c. All the others leave it out. A small change in Ce's spin doesn't show that the coupling matters little.", "r²SCAN leaves the 4f electron of trivalent Ce at the Fermi level, which can make an insulator a metal. A partly filled 4f shell has several states in r²SCAN, and a calculation can end in one that is up to 0.1 eV per atom above the lowest.", "The moment on Ce is the spin alone, without the orbital moment, which opposes the spin and is usually larger."], "caution": "Some of these results are doubtful; see the notes after them.", "structure": {"cell": {"a": 7.915, "b": 13.703, "c": 9.215, "beta": 106.66}, "sites": [["Cs", "2a", 0, 0, 0], ["Cs", "4g", 0, 0.3262, 0], ["Ce", "4h", 0, 0.1659, 0.5], ["Sc", "2d", 0, 0.5, 0.5], ["Te", "4i", 0.2515, 0, 0.6939], ["Te", "8j", 0.22, 0.3433, 0.6902]], "relaxed_in": "r²SCAN+rVV10", "starting_structure": "a calculated one from the Alexandria database"}, "values": {"magnetic_order": "antiferromagnetic", "kind_of_order_is_decided_in_this_method": true, "net_moment_μB_per_formula_unit": 0.0, "site_moments_μB": {"Ce": [1.05, -1.05]}, "with_spin_orbit": {"sizes_of_spin_moments_μB": {"Ce": 1.04}}, "without_it_on_the_same_k_points": {"sizes_of_spin_moments_μB": {"Ce": 1.05}}, "list_of_orders": [{"order": "spins opposed in all of the Ce–Ce pairs at 4.55 Å, all at 4.58 Å and all at 9.22 Å", "energy_meV_per_magnetic_atom": -1.0}, {"order": "the ground state's order (spins opposed in all of the Ce–Ce pairs at 4.55 Å, all at 4.58 Å and none at 9.22 Å)", "energy_meV_per_magnetic_atom": -1.0}, {"order": "spins opposed in all of the Ce–Ce pairs at 4.55 Å, half at 4.58 Å and none at 9.22 Å", "energy_meV_per_magnetic_atom": -0.6}, {"order": "spins opposed in all of the Ce–Ce pairs at 4.55 Å, half at 4.58 Å and all at 9.22 Å", "energy_meV_per_magnetic_atom": -0.6}, {"order": "parallel spins", "energy_meV_per_magnetic_atom": 0}]}, "ground_state": {"method": "r²SCAN+rVV10", "program": "dft", "energy_above_hull_meV_per_atom": 15}, "notes_on_the_results": {"notes": ["By their coarse meshes of k-points, the list's energies can be several meV off.", "Spins are opposed in all of the Ce–Ce pairs at 4.55 Å and in all at 4.58 Å. The spins form alternating (010) layers, 2.3 to 4.5 Å apart.", "This is the lowest state found from 13 collinear starts. The list's distances and energies, per Ce, are from rougher runs with fewer k-points, on the structure relaxed from parallel spins. With the full k-points, and relaxed only where that promised a gain, this state lies 1.0 meV per Ce below parallel spins. Relaxing this order promised next to no gain, so its structure is the one to which the parallel start relaxed. The list leaves out further states, from −0.5 up.", "Beside the open 4f shell of trivalent Ce, the gap in r²SCAN+rVV10 usually opens at the 4f levels, and one of this size was typically a third of HSE06's in our tests."]}}